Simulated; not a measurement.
{"formula": "RbMgScCl6", "space_group": "P-31c", "property": "phonon spectrum", "method": {"name": "harmonic phonons by finite displacements in r²SCAN+rVV10", "program": "The DFT code for the forces and phonopy 4.13 for the interpolation, with our own scripts for the force constants and sums", "known_error": "In our tests of r²SCAN on insulators without moments, the highest optical frequency at Γ, without any longitudinal shift, was typically 1.3% from the measured one (91 crystals) and the entropy at 298 K 1.2% (62), with nine in ten within about 6 and 4%, but one soft polar mode was 30% too low."}, "notes": ["The force constants are from frozen waves at 4 distinct wavevectors, on a superlattice that is at least 12 Å across.", "The LO–TO splitting is from Born charges and ε∞ found by perturbation theory with r²SCAN.", "The optical frequencies at Γ are without the shift of the longitudinal modes.", "The sums over the modes are given whether or not the crystal survives to each temperature, and leave out anharmonicity and thermal expansion.", "An instability between the calculated wavevectors could be missed, as could a weak one to a uniform strain.", "The Debye temperature is that of a Debye spectrum with the same mean frequency, and can lie far from the usual one, which rests on the sound waves.", "The dispersion's lines are in the reciprocal axes of the conventional cell, and run from Γ up to the wave that doubles the primitive cell. A point with * is interpolated, which is least sure for the lowest branches, and can make a real mode imaginary. At ζ = 0 the longitudinal modes have their shift for that direction.", "The remaining notes are on the crystal's structure and ground state.", "The gap of a halide in r²SCAN+rVV10 is typically 25 to 35% too narrow, by our tests."], "values": {"has_imaginary_modes": false, "highest_frequency_cm-1": 391, "optical_frequencies_at_gamma_cm-1": [35, 35, 39, 58, 58, 59, 67, 67, 70, 70, 71, 71, 84, 101, 107, 110, 119, 119, 120, 120, 123, 124, 130, 166, 166, 166, 166, 196, 196, 198, 198, 218, 218, 219, 219, 235, 236, 256, 256, 259, 259, 260, 260, 282, 283, 311, 311, 313, 313, 351, 390], "highest_longitudinal_frequency_at_gamma_cm-1": 391, "frequencies_at_zone_boundary_cm-1": {"M": [17, 20, 31, 36, 47, 56, 59, 60, 67, 77, 77, 77, 81, 88, 91, 93, 95, 96, 108, 113, 120, 127, 128, 128, 130, 135, 144, 150, 173, 174, 177, 177, 193, 196, 225, 226, 228, 229, 238, 239, 248, 248, 272, 278, 279, 279, 294, 301, 311, 319, 330, 331, 336, 351], "L": [20, 20, 40, 40, 44, 44, 60, 60, 71, 71, 79, 79, 84, 84, 93, 93, 94, 94, 111, 111, 124, 124, 127, 127, 133, 133, 147, 147, 173, 173, 177, 177, 194, 194, 226, 226, 228, 228, 239, 239, 248, 248, 274, 274, 279, 279, 297, 297, 315, 315, 330, 330, 344, 344], "A": [22, 22, 22, 22, 29, 29, 64, 64, 64, 64, 70, 70, 70, 70, 74, 74, 102, 102, 119, 119, 119, 119, 123, 123, 128, 128, 166, 166, 166, 166, 197, 197, 197, 197, 219, 219, 219, 219, 236, 236, 256, 256, 259, 259, 259, 259, 282, 282, 312, 312, 312, 312, 390, 390]}, "dispersion_cm-1": {"(ζ, 0, 0)": {"ζ = 0": [0, 0, 0, 35, 35, 39, 58, 59, 59, 67, 69, 70, 70, 71, 76, 84, 101, 107, 110, 119, 119, 120, 123, 123, 124, 130, 166, 166, 166, 166, 196, 196, 198, 198, 218, 218, 219, 219, 235, 236, 256, 256, 259, 260, 260, 282, 283, 304, 311, 313, 313, 351, 354, 390], "ζ = 1/4*": [12, 23, 30, 36, 50, 55, 57, 58, 62, 63, 68, 73, 77, 79, 82, 89, 98, 104, 104, 106, 114, 125, 126, 128, 134, 134, 161, 162, 168, 170, 183, 183, 194, 196, 223, 223, 224, 224, 237, 238, 251, 252, 264, 266, 277, 281, 289, 304, 317, 319, 323, 337, 353, 358], "ζ = 1/2": [17, 20, 31, 36, 47, 56, 59, 60, 67, 77, 77, 77, 81, 88, 91, 93, 95, 96, 108, 113, 120, 127, 128, 128, 130, 135, 144, 150, 173, 174, 177, 177, 193, 196, 225, 226, 228, 229, 238, 239, 248, 248, 272, 278, 279, 279, 294, 301, 311, 319, 330, 331, 336, 351]}, "(ζ, ζ, 0)": {"ζ = 0": [0, 0, 0, 35, 35, 39, 58, 59, 59, 67, 69, 70, 70, 71, 76, 84, 101, 107, 110, 119, 119, 120, 123, 123, 124, 130, 166, 166, 166, 166, 196, 196, 198, 198, 218, 218, 219, 219, 235, 236, 256, 256, 259, 260, 260, 282, 283, 304, 311, 313, 313, 351, 354, 390], "ζ = 1/3*": [39, 39, 46, 46, 53, 53, 58, 58, 63, 66, 74, 86, 86, 86, 88, 88, 92, 92, 114, 114, 116, 116, 119, 120, 148, 148, 151, 156, 160, 160, 183, 183, 186, 187, 228, 228, 235, 237, 239, 239, 252, 253, 276, 276, 278, 278, 284, 284, 316, 316, 330, 330, 341, 350], "ζ = 1/2": [17, 20, 31, 36, 47, 56, 59, 60, 67, 77, 77, 77, 81, 88, 91, 93, 95, 96, 108, 113, 120, 127, 128, 128, 130, 135, 144, 150, 173, 174, 177, 177, 193, 196, 225, 226, 228, 229, 238, 239, 248, 248, 272, 278, 279, 279, 294, 301, 311, 319, 330, 331, 336, 351]}, "(0, 0, ζ)": {"ζ = 0": [0, 0, 0, 35, 35, 39, 58, 58, 67, 67, 69, 70, 70, 71, 71, 84, 101, 107, 110, 119, 119, 120, 120, 123, 124, 137, 166, 166, 166, 166, 196, 196, 198, 198, 218, 218, 219, 219, 235, 236, 256, 256, 259, 259, 260, 260, 282, 283, 311, 311, 313, 313, 390, 391], "ζ = 1/4*": [11, 11, 16, 31, 31, 37, 61, 61, 66, 66, 70, 70, 70, 71, 71, 80, 101, 103, 118, 119, 119, 120, 120, 124, 124, 135, 166, 166, 166, 166, 196, 196, 197, 197, 218, 218, 219, 219, 235, 236, 256, 256, 259, 259, 260, 260, 282, 283, 311, 311, 312, 312, 390, 391], "ζ = 1/2": [22, 22, 22, 22, 29, 29, 64, 64, 64, 64, 70, 70, 70, 70, 74, 74, 102, 102, 119, 119, 119, 119, 123, 123, 128, 128, 166, 166, 166, 166, 197, 197, 197, 197, 219, 219, 219, 219, 236, 236, 256, 256, 259, 259, 259, 259, 282, 282, 312, 312, 312, 312, 390, 390]}}, "density_of_states": {"bin_width_cm-1": 20, "percent_of_modes": [1, 5, 8, 9, 9, 7, 8, 3, 6, 6, 0, 11, 4, 7, 4, 4, 5, 3, 0, 0]}, "mean_frequency_cm-1": 168, "mean_frequency_by_element_cm-1": {"Rb": 71, "Mg": 239, "Sc": 231, "Cl": 162}, "debye_temperature_of_the_mean_frequency_K": 323, "widest_gap_cm-1": 20, "branch_groups": [{"branches": 34, "range_cm-1": [0, 198], "kinetic_energy_percent": {"Cl": 70, "Rb": 18}}, {"branches": 6, "range_cm-1": [218, 239], "kinetic_energy_percent": {"Cl": 97}}, {"branches": 8, "range_cm-1": [248, 304], "kinetic_energy_percent": {"Cl": 56, "Mg": 34}}, {"branches": 6, "range_cm-1": [311, 391], "kinetic_energy_percent": {"Sc": 44, "Cl": 34, "Mg": 22}}], "zero_point_energy_meV_per_atom": 31.3, "vibrational_free_energy_meV_per_atom": {"50 K": 30, "100 K": 25, "200 K": 3, "298 K": -30, "600 K": -172, "1000 K": -421}, "vibrational_entropy_J_per_K_mol_atoms": {"50 K": 5.9, "100 K": 14.2, "200 K": 27.3, "298 K": 36.3, "600 K": 53.1, "1000 K": 65.7}, "isochoric_heat_capacity_J_per_K_mol_atoms": {"50 K": 8.6, "100 K": 15.7, "200 K": 21.5, "298 K": 23.3, "600 K": 24.5, "1000 K": 24.8}, "isochoric_specific_heat_at_298_K_J_per_g_K": 0.57, "mean_on_site_force_constant_N_per_m": {"Rb": 31, "Mg": 93, "Sc": 173, "Cl": 71}, "rms_displacement_along_one_axis_at_298_K_Å": {"Rb": 0.174, "Mg": 0.159, "Sc": 0.153, "Cl": 0.195}, "rms_displacement_along_one_axis_at_0_K_Å": {"Rb": 0.058, "Mg": 0.064, "Sc": 0.053, "Cl": 0.068}, "rms_displacement_by_axis_at_298_K_Å": {"Rb": {"c": 0.144, "perpendicular to c": 0.187}, "Mg": {"c": 0.192, "perpendicular to c": 0.14}, "Sc": {"c": 0.188, "perpendicular to c": 0.132}, "Cl": {"c": 0.222, "perpendicular to c": 0.181}}}, "structure": {"cell": {"a": 6.474, "c": 14.372}, "sites": [["Rb", "2b", 0, 0, 0], ["Mg", "2c", "1/3", "2/3", 0.25], ["Sc", "2d", "2/3", "1/3", 0.25], ["Cl", "12i", 0.0008, 0.3717, 0.6507]], "relaxed_in": "r²SCAN+rVV10", "starting_structure": "a calculated one from the Alexandria database"}, "ground_state": {"method": "r²SCAN+rVV10", "program": "dft", "energy_above_hull_meV_per_atom": 15, "magnetic_order": "none"}, "notes_on_the_results": {"notes": ["The zone's boundary is listed only where a wave doubles the cell. The softest mode there has 74% of its kinetic energy on Cl and 13% on Rb, and moves the atoms mostly perpendicular to c. Cl moves furthest."]}, "run_times": {"this_property": ["r²SCAN+rVV10 single point (18 atoms, 24 k-points): 28 s on 4 vCPUs (Intel Xeon).", "r²SCAN+rVV10 single point, 47 runs: from 7 s (18 atoms, 24 k-points) to 34 s (36 atoms, 12 k-points) on 16 vCPUs, summing to 13 min.", "r²SCAN DFPT permittivity and Born charges with their ground state (18 atoms, 32 k-points, further k-points of its own for the field's response): 13 s on 16 vCPUs (AMD EPYC).", "phonopy, phonon spectrum and thermal properties from given force constants (18 atoms): 7 s on 4 vCPUs (Intel Xeon).", "phonopy, phonon density of states from given force constants (18 atoms): 3 s on 4 vCPUs (Intel Xeon).", "phonopy, phonon dispersion from given force constants (18 atoms): 1 s on 4 vCPUs (Intel Xeon).", "Together these used 3.5 vCPU-hours."]}}